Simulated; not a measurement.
{"material": "Pm-3m SrTiO₃(110), distorted by relaxation, on Im-3m W(110)", "what": "A dielectric film's permittivity, and the inverse capacitance of its ideal interface, calculated in r²SCAN+rVV10", "check_against_measurements": "The interface capacitance from this method failed its check against measurements, so it is only an ideal, abrupt interface's and shouldn't be taken for a real device's. On six measured capacitors it did worse than guessing, being about 60 m²/F too low for two of amorphous Al₂O₃, for which sapphire stood in, and from 7 too low to 9 too high for the others. The permittivities were far better than guessing, but also missed the bars that were set beforehand: the static one through a few crystals with soft modes, and the electronic one narrowly.", "cell": {"method": "Both lattices are from r²SCAN+rVV10 in VASP, and the electrode is strained to fit the film. This is the pair's smallest fit, whose faces needn't be those that would grow. The learned potential PET-MAD, with D3's dispersion, relaxed 32 placings and chose the endings and how the two lie. r²SCAN+rVV10 in our DFT code then relaxed the stack to 0.01 eV/Å, within any symmetry that it nearly had, and with the electrode's last 3 Å held where that potential left it. The DFT runs have no spin. It wasn't searched for unstable modes, and nothing tests whether the two would react.", "film": {"bulk_lattice_lengths_A": [3.902, 3.902, 3.902], "atoms": 80, "thickness_between_outer_atoms_A": 21.7, "plane_at_the_interface_before_relaxing": "2 O"}, "electrode": {"bulk_lattice_lengths_A": [3.159, 3.159, 3.159], "atoms": 30, "thickness_between_outer_atoms_A": 9.0, "plane_at_the_interface_before_relaxing": "6 W", "strain_in_the_plane": "+0.9% and +0.9%"}, "shortest_distance_across": "2.02 Å, from the electrode's W to the film's O"}, "warnings": ["Some of these results are doubtful; see the notes after them."], "with_frozen_ions": {"method": "r²SCAN+rVV10, with electrons and then holes drawn in by a charged sheet over the film. The ions are frozen.", "program": "our DFT code", "no_value": "The gate changed the filling of the film's own levels by more than our limit, which is 2% of the added carriers, with both electrons and holes. That says nothing of a real stack's leakage, since this functional's gaps are too narrow and the levels may belong to the film's cut faces."}, "bulk_crystal": {"method": "The dielectric response of the film's bulk crystal in r²SCAN+rVV10, along the film's normal, at 0 K and in a fixed cell", "program": "our DFT code", "known_error": "Against measurements, the electronic value was 5% too high on average (41 crystals). The static one was a median of 5% off (43), but up to 60% too high where a mode is soft, and over three times too high in rutile.", "why_null": "The crystal has an unstable mode at 0 K, and so no static permittivity.", "pressure_at_this_lattice_GPa": -0.8, "static_permittivity": null, "electronic_permittivity": 5.65}, "structure": {"about": "As relaxed above. The first 80 atoms are the film's.", "cell_in_the_plane_A": [[0.0, 5.518], [-7.804, 0.0]], "symbols": "O Sr Ti O O O Sr Ti O O O Sr Ti O O O Sr Ti O O O Sr Ti O O O Sr Ti O O O Sr Ti O O O Sr Ti O O O Sr Ti O O O Sr Ti O O O Sr Ti O O O Sr Ti O O O Sr Ti O O O Sr Ti O O O Sr Ti O O O Sr Ti O O W W W W W W W W W W W W W W W W W W W W W W W W W W W W W W", "positions_A": "-1.99 1.61 37.91; -3.93 2.78 36.88; -1.99 0.22 36.87; -3.93 5.32 36.98; -1.97 3.89 35.68; -2.00 1.14 35.31; -3.93 0.01 34.07; -1.98 2.82 34.15; -3.93 2.73 34.14; -2.02 1.44 32.63; -1.96 4.20 32.86; -3.93 2.77 31.38; -1.98 0.04 31.37; -3.93 -0.09 31.35; -1.93 4.03 30.06; -2.01 1.27 29.90; -3.93 -0.01 28.62; -1.98 2.76 28.64; -3.93 2.79 28.62; -2.05 1.42 27.15; -1.95 4.18 27.28; -3.94 2.75 25.89; -1.98 -0.01 25.89; -3.93 -0.10 25.80; -1.89 4.06 24.51; -2.01 1.29 24.37; -3.94 -0.02 23.14; -1.99 2.74 23.15; -3.93 2.83 23.12; -2.10 1.46 21.58; -1.96 4.20 21.74; -3.95 2.76 20.36; -1.98 5.51 20.42; -3.93 5.40 20.23; -1.77 4.06 18.95; -1.99 1.30 18.72; -3.96 5.47 17.72; -1.94 2.76 17.59; -3.92 2.92 17.67; -1.75 4.49 16.16; -5.88 1.61 37.91; -7.84 2.78 36.90; -5.88 0.22 36.87; -7.84 5.34 36.97; -5.90 3.89 35.68; -5.87 1.14 35.31; -7.84 0.01 34.10; -5.88 2.82 34.15; -0.03 2.67 34.13; -5.85 1.44 32.63; -5.91 4.20 32.86; -0.03 2.77 31.40; -5.88 0.04 31.37; -0.03 0.00 31.37; -5.94 4.03 30.06; -5.86 1.27 29.90; -0.03 -0.02 28.64; -5.88 2.76 28.64; -0.03 2.67 28.58; -5.82 1.42 27.15; -5.92 4.18 27.28; -0.03 2.74 25.91; -5.88 -0.01 25.89; -0.03 0.06 25.86; -5.97 4.06 24.51; -5.85 1.29 24.38; -0.02 -0.03 23.17; -5.88 2.74 23.15; -0.03 2.65 23.02; -5.77 1.45 21.59; -5.91 4.21 21.76; -7.81 2.75 20.46; -5.89 5.50 20.40; -0.04 0.13 20.40; -6.08 4.04 19.00; -5.88 1.30 18.74; -0.02 5.51 17.84; -5.83 2.78 17.55; -0.03 2.46 17.07; -6.17 4.42 16.37; -2.49 3.07 6.00; -3.79 2.15 8.13; -2.48 3.07 10.36; -3.80 2.14 12.55; -2.48 3.06 14.76; -5.09 3.99 6.00; -6.40 3.07 8.13; -5.10 3.99 10.36; -6.41 3.07 12.61; -5.09 3.94 14.73; -7.69 4.91 6.00; -1.19 3.99 8.13; -7.69 4.91 10.37; -1.18 3.97 12.62; -7.67 4.96 14.78; -2.49 0.31 6.00; -3.79 4.91 8.13; -2.49 0.31 10.37; -3.78 4.89 12.56; -2.51 0.35 14.74; -5.09 1.23 6.00; -6.40 0.31 8.13; -5.10 1.23 10.36; -6.39 0.32 12.60; -5.05 1.30 14.68; -7.69 2.15 6.00; -1.19 1.23 8.13; -7.70 2.15 10.37; -1.20 1.22 12.61; -7.65 2.03 14.99"}, "notes_on_the_results": {"warnings": ["In the film's middle, bonds have changed by 0.07 Å rms and the spacing by −0.1%. So it is no longer quite the named crystal."]}, "run_times": ["structure search with the learned potential PET-MAD and D3 (110 atoms): 216 s on 16 vCPUs (AMD EPYC).", "r²SCAN+rVV10 relaxation of the stack in our DFT code (110 atoms): 886 s on 16 vCPUs (AMD EPYC).", "r²SCAN+rVV10 gating of the stack with frozen ions in our DFT code, 2 runs (110 atoms): 787 to 802 s each on 16 vCPUs (AMD EPYC).", "r²SCAN+rVV10 dielectric response of the bulk crystal in our DFT code (5 atoms): 20 s on 16 vCPUs (AMD EPYC)."]}